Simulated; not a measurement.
{"material": "amorphous Ge₂₅As₂₄Te₅₁", "nominal_atomic_percent": {"As": 24.0, "Ge": 25.0, "Te": 51.0}, "how_its_cells_were_made": "A learned potential (a NEP) cooled 6 melts of about 100 atoms (starting temperature 1200 K) at 0.7 K/ps, under 0.3 GPa, and another, PET-MAD, annealed them. VASP, in r²SCAN+rVV10 without spin, then relaxed each glass's atoms and volume at 0 K. The melts were cooled under a load, which was chosen to bring six trial glasses near their measured densities. So fast a quench leaves more disorder than a real glass has, and the composition may really crystallise or unmix.", "cell": "Number 3 of 6. One cell's values scatter about the glass's.", "atoms_in_the_cell": {"As": 24, "Ge": 25, "Te": 51}, "structure": {"method": "A learned potential's quench, last relaxed in r²SCAN+rVV10 by our DFT code.", "cubic_cell_side_angstrom": 14.762, "positions_angstrom": {"As": [[0.17, 0.01, 2.68], [4.06, 8.34, 6.26], [2.65, 6.99, 4.63], [14.03, 7.93, 2.41], [6.35, 0.42, 4.01], [4.19, 3.78, 3.35], [3.37, 13.17, 10.62], [6.15, 2.47, 2.57], [1.39, 5.43, 1.99], [13.84, 10.2, 1.38], [3.42, 4.42, 1.08], [1.97, 1.68, 3.14], [14.15, 1.1, 0.58], [7.02, 5.25, 0.7], [2.61, 4.11, 9.91], [10.8, 13.58, 9.71], [13.35, 3.15, 1.71], [9.44, 5.51, 0.32], [14.57, 4.76, 0.21], [7.37, 0.24, 8.27], [0.38, 3.55, 3.4], [2.56, 2.16, 0.75], [3.89, 13.8, 2.93], [12.93, 6.57, 0.6]], "Ge": [[11.99, 14.6, 0.55], [12.03, 7.51, 5.89], [12.46, 13.41, 11.56], [4.91, 6.08, 3.91], [8.47, 1.33, 4.74], [6.54, 5.83, 13.15], [12.69, 5.57, 8.2], [9.53, 7.85, 14.12], [8.53, 8.22, 3.29], [11.38, 2.16, 11.03], [11.43, 9.49, 8.67], [12.81, 12.7, 8.43], [13.71, 7.89, 13.44], [6.76, 3.32, 10.14], [11.5, 0.16, 4.3], [5.73, 12.26, 2.14], [3.16, 12.39, 4.85], [1.42, 12.43, 9.3], [8.37, 2.51, 8.35], [0.68, 3.5, 6.64], [4.29, 5.33, 12.33], [4.28, 10.21, 4.64], [3.73, 9.0, 9.79], [1.06, 11.04, 2.56], [5.69, 0.61, 6.41]], "Te": [[10.96, 2.18, 8.43], [11.78, 12.46, 13.85], [12.24, 4.92, 5.68], [5.0, 1.2, 0.53], [9.28, 9.67, 1.14], [10.5, 5.91, 9.63], [9.75, 8.0, 7.12], [2.76, 7.33, 13.08], [3.23, 2.83, 12.16], [7.56, 8.08, 12.36], [2.01, 13.11, 1.16], [9.86, 5.88, 2.82], [13.98, 11.42, 10.54], [6.19, 7.43, 1.9], [6.57, 12.5, 13.35], [13.84, 7.92, 7.78], [14.32, 3.78, 9.12], [13.63, 1.31, 5.12], [6.3, 6.96, 5.95], [4.07, 13.39, 7.08], [7.66, 13.52, 0.96], [11.92, 11.2, 6.58], [5.73, 0.92, 10.21], [11.72, 13.0, 2.61], [0.16, 14.11, 7.74], [9.62, 14.11, 5.97], [2.56, 2.07, 8.21], [4.89, 10.8, 0.17], [4.89, 3.08, 6.76], [9.46, 11.36, 10.23], [5.1, 5.4, 9.69], [6.25, 9.26, 8.69], [10.33, 2.22, 3.15], [13.68, 0.94, 11.49], [0.49, 9.94, 13.96], [3.6, 10.82, 11.74], [0.46, 6.65, 11.66], [9.51, 0.65, 12.1], [11.45, 8.67, 12.42], [2.22, 5.73, 6.91], [12.02, 8.98, 3.75], [11.66, 4.64, 11.85], [10.01, 1.52, 14.74], [3.1, 9.36, 2.37], [6.69, 10.97, 4.19], [0.58, 11.93, 4.92], [2.07, 14.54, 12.38], [7.9, 3.63, 6.01], [7.84, 3.71, 12.44], [7.11, 11.86, 8.71], [2.11, 10.25, 8.02]]}}, "density": {"method": "The volume that VASP's r²SCAN+rVV10 gave after the learned potential's quench.", "known_error": "It was about 4% under the measured density in 32 chalcogenide glasses and films.", "g_per_cm3": 5.22}, "thermal_conductivity": {"method": "Calculated by the harmonic theory of Allen and Feldman, in r²SCAN+rVV10 without spin, by our plane-wave PAW DFT code. That relaxed the cell's atoms again at its volume, to 0.003 eV/Å, and found its force constants by perturbation theory, at 300 eV and Γ. They were interpolated to 4×4×4 wavevectors. The long-ranged forces of the Born charges are left out in this cell, where the filled and empty levels at that k-point, which may be a defect's, lie within 0.5 eV, and the levels there are smeared by 0.05 eV. A mode's diffusivity sums its couplings to the others by the heat flux, and we gave that sum's delta function a Gaussian's standard deviation of 0.33 meV, which is four spacings of the lower half of the modes. The modes have Bose–Einstein statistics, and the structure is frozen at every temperature. Anharmonicity, the long free paths of sound waves, any electrons' heat and a film's interfaces are left out.", "known_error": "It usually reads low, and it failed its check on changes. For about 35 chalcogenide glasses and films at room temperature, it gave a median of about 0.75 of the measured value, and 0.6 to 1.15 for eight in ten. Most bulk selenides read about 0.7, as did Ge₂Sb₂Te₅, the best-measured film, while one laboratory's films and two Te-rich glasses mostly read high. It followed the changes among bulk Ge–Ga–Se glasses, but among like tellurides it did worse than assuming none. Other temperatures are unchecked, and many such glasses soften or crystallise below 600 K.", "at_300_k_w_per_m_k": 0.125, "along_x_y_and_z_at_300_k_w_per_m_k": [0.139, 0.119, 0.115], "by_temperature_w_per_m_k": {"100 K": 0.116, "150 K": 0.121, "200 K": 0.123, "250 K": 0.124, "300 K": 0.125, "400 K": 0.125, "500 K": 0.125, "600 K": 0.126}}, "run_times": ["r²SCAN+rVV10 relaxation, perturbation theory and Allen–Feldman sums in our DFT code (100 atoms): 1,291 s on 16 vCPUs (AMD EPYC)."]}